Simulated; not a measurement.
{"formula": "CuHg2AlTe4", "space_group": "Pmn2_1", "property": "point defect", "of": {"defect": "Al vacancy"}, "method": {"name": "r²SCAN+rVV10 supercell at one k-point, searched from several starting structures in PBEsol, corrected for its size, and set against HSE06's band edges", "program": "VASP 6.6.1, with our DFT code for the band edges and the permittivity, and pydefect 0.10.1 for the correction"}, "notes": ["The remaining notes are on the crystal's structure and ground state.", "The ground state's two gaps alone don't show whether spin–orbit coupling has inverted the bands.", "r²SCAN+rVV10 puts Cu's and Ag's filled d levels too high, so such a compound's gap is typically 0.6 to 1.1 eV too narrow, and can close.", "With spin–orbit coupling a gap in r²SCAN+rVV10 is usually too narrow, unless the bands are inverted, so it needn't be nearer the real one than the gap without."], "caution": "Some of these results are doubtful; see the notes after them.", "values": {"host_band_gap_eV": 1.01, "stable_charges": [1, -1, -2, -3], "further_charges_may_be_stable": true, "transition_levels": [{"charges": "+1/-1", "above_valence_band_eV": 0.14, "below_conduction_band_eV": 0.87}, {"charges": "-1/-2", "above_valence_band_eV": 0.23, "below_conduction_band_eV": 0.78}, {"charges": "-2/-3", "above_valence_band_eV": 0.46, "below_conduction_band_eV": 0.56}], "formation_energy_with_fermi_level_at_valence_band_top_eV": {"+1": 1.58, "-1": 1.86, "-2": 2.09, "-3": 2.55}, "formation_energy_with_fermi_level_in_mid_gap_eV": 1.03, "growth_for_these_energies": {"favours_the_defect": "most", "chemical_potentials_from_elements_at_0_K_eV": {"Al": -1.45}, "in_equilibrium_with": ["the phases into which the crystal would decompose, in its place", "elemental Te", "solid CuAlTe₂ from the Materials Project", "solid CuTe from the Materials Project"]}, "opposite_growth": {"chemical_potentials_from_elements_at_0_K_eV": {"Al": -0.95}, "in_equilibrium_with": ["the phases into which the crystal would decompose, in its place", "elemental Cu", "solid HgTe from the Materials Project", "solid CuAlTe₂ from the Materials Project", "solid HgAl₂Te₄ from the Materials Project"], "adds_to_formation_energy_eV": 0.5}, "unpaired_electrons": {"+1": 0, "-1": null, "-2": 1, "-3": 0}}, "structure": {"cell": {"a": 8.758, "b": 7.67, "c": 7.291}, "sites": [["Cu", "2a", 0, 0.1577, 0], ["Hg", "4b", 0.2475, 0.3282, 0.4918], ["Al", "2a", 0, 0.8324, 0.4999], ["Te", "2a", 0, 0.1446, 0.6475], ["Te", "2a", 0, 0.8524, 0.1398], ["Te", "4b", 0.244, 0.3191, 0.1053]], "relaxed_in": "r²SCAN+rVV10", "starting_structure": "a calculated one from the Alexandria database"}, "ground_state": {"method": "r²SCAN+rVV10", "program": "our DFT code", "energy_above_hull_meV_per_atom": 7, "magnetic_order": "none"}, "notes_on_the_results": {"notes": ["Charges from +1 to −3 were calculated, in a supercell of 48 atoms whose images lie 10.6 Å apart. There, at one mean-value k-point, away from Γ, VASP relaxed 34 defect structures with PBEsol, and then, with r²SCAN+rVV10, the best at each charge that the defect held. A relaxation stops, often at its first step in the second functional, once it is predicted to gain under 4 meV more in the first or 8 meV in the second, and that gain is counted. One that runs out of steps may have up to 50 meV left. The size correction (after Kumagai and Oba) uses a static permittivity of 13.6 to 15.5 by axis, from our DFT code's perturbation theory with r²SCAN. That functional gives this crystal a direct gap of only 0.54 eV, so the permittivity is a rough one, from a coarse k-mesh that avoids the points of high symmetry.", "Aligned by the mean electrostatic potential, HSE06's valence-band top lies 0.31 eV below r²SCAN+rVV10's, and its conduction-band bottom 0.18 eV above r²SCAN+rVV10's, whose gap is 0.52 eV with the supercell's settings. These values leave out spin–orbit coupling, which narrows the ground state's gap by 0.19 eV. Unless it is said below, a deep level stays put while those edges move, so its depth changes by that edge's shift.", "The level (+1/−1) takes more than one electron at once (negative U), and there the charge 0 lies 0.11 eV higher by a hydrogen-like estimate. At a charge of −1 and −2 the hole has a wide orbital made of the band's own states, so that hole's energy is counted from the valence-band top, and moves with it from r²SCAN to HSE06.", "At a charge of −3, its 4 nearest Te (at first 2.63 Å away) move about 0.2 Å inwards. At a charge of −2, with one unpaired electron and 44% of the atoms' spin on three Te and three Cu, its 4 nearest Te (at first 2.63 Å away) move about 0.25 Å inwards. At a charge of −1, its 4 nearest Te (at first 2.63 Å away) move about 0.25 Å inwards. At a charge of +1, one Te atom nearby moves 1.9 Å towards the site, and then has 2 Te at 2.85 Å and 1 Hg at 2.92 Å.", "These energies put the crystal 7 meV per atom above its competing phases of other formulas, which is within the functional's error, so it is taken as level with them, which narrows the chemical potentials' range or fixes them.", "The following capture's numbers are only for information, and aren't settled, since a carrier has a wide orbital, which so small a cell confines. At a charge of −2 the defect can capture an electron from the conduction-band bottom, which frees 0.56 eV. The atoms then move, by 1.8 amu^½ Å in mass-weighted distance, and give 0.07 eV to phonons, so the emission peaks at 0.48 eV. Of that relaxation, 0.06 eV is the correction for the cell's size, mostly for the ions' polarisation beyond it. The motion and its forces are only those within the cell. They relax too little within the cell for the phonons' energy to be told from noise, but by a classical estimate the band is 0.14 eV wide at half its height at 300 K. As it came, that energy is 14 meV, for a Huang–Rhys factor of 5.3, which is only for information. The two states' parabolas cross 0.80 eV up, which is the classical barrier to capture without light. Any error in HSE06's gap passes into these energies.", "At a charge of −1 or above, the vacancy's holes can bond the anions around it in many ways. So further starting structures brought those anions together, or moved one towards the empty site. The most promising new structures, if any, were also relaxed in r²SCAN+rVV10, and count where it finds them clearly lower. A still lower one isn't ruled out. The spin isn't settled, since with two unpaired electrons the charge of −1 lies only about 0.08 eV higher than with none.", "With the Fermi level at the conduction-band bottom, Cu on Al's site and a distant vacancy of Cu together cost 0.8 eV less, so there this vacancy may turn into such a pair.", "With the Fermi level less than 0.16 eV below the conduction-band bottom its energy is below zero, so it would form until it had pushed the Fermi level back.", "The charge −2 is stable by only 0.11 eV, which is within this method's error, so it may not be stable at all. Each charge's spin was chosen at a k-point that splits degenerate levels, and in PBEsol unless another came close there, so a higher one may be the true one. Only the nearest neighbours are listed, so longer bonds may be left out."], "on_the_method": {"known_error": "This sort of defect wasn't checked systematically, but donors' levels deeper than 0.1 eV were 0.4 eV from measured ones on average, and anion vacancies' 0.6 eV; formation energies were 0.5 eV off for Schottky and Frenkel pairs, nearly all in halides, and a like calculation of neutral oxygen vacancies was 0.8 eV off."}}, "run_times": {"this_property": ["Our DFT code, r²SCAN single point, 2 runs (16 atoms): 10 s (24 k-points) and 51 s (96 k-points) on 4 vCPUs.", "Our DFT code, r²SCAN single point with band energies, 2 runs (16 atoms): 12 s (54 k-points, bands at 4 k-points) and 19 s (48 k-points, bands at 74 k-points) on 16 vCPUs (Intel Xeon).", "Our DFT code, r²SCAN single point with band energies (16 atoms, 48 k-points, bands at 4 k-points): 52 s on 4 vCPUs (Intel Xeon Platinum 8488C).", "Our DFT code, HSE06 single point with band energies (16 atoms, 36 k-points, bands at 1 k-point): 3.7 min on 32 vCPUs (Intel Xeon).", "Our DFT code, HSE06 single point (16 atoms, 36 k-points): 1.9 min on 32 vCPUs (Intel Xeon).", "Our DFT code, r²SCAN DFPT permittivity and Born charges with their ground state (16 atoms, 3×3×3 k-mesh): 8.8 min on 16 vCPUs (AMD EPYC).", "Our DFT code, r²SCAN DFPT Γ-point phonons with their ground state (16 atoms, 3×3×3 k-mesh): 1.7 h on 16 vCPUs (AMD EPYC).", "pydefect, finite-size charge corrections, 40 runs: 2 to 4 s each on 4 vCPUs (Intel Xeon), summing to 1.7 min.", "Its runs, timed or not, include those on the perfect crystal, and any on an element, but not those behind its hull of competing phases."]}}